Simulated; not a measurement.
{"formula": "CuNi2SbO6", "space_group": "R3", "property": "relaxed structure and formation energy", "method": {"name": "r²SCAN+U (U = 2.4 eV on Ni)", "program": "dft", "known_error": "On oxides and halides with a U in our tests, it missed measured formation enthalpies by 0.03 eV per atom and volumes by 1% on average. Its competing phases and elements may have used any of our builds. Put on one zero, their energies agreed within 0.13 meV per atom in nine of ten, but about one magnetic run in fifty ended in another state."}, "notes": ["A learned potential took the relaxation's first steps, and DFT finished it. No distortion of lower symmetry was looked for, except any that an order of spins or orbitals brings, so the crystal may be unstable against one.", "The values with spin–orbit coupling rest on a further run, with no atom moved and the spins started along c. All the others leave it out.", "The hull is built from a list of measured and predicted phases of these elements, in the same method. Most of those were relaxed by a learned potential and then loosely by DFT, which in a few left the potential's cell as it was.", "The energies of the metals with a U, and of O₂, F₂ and Cl₂, each have a shift that is fitted to measured formation enthalpies.", "A label such as Ni1 counts that element's sites, in the structure's order.", "The formation energy is relative to fcc Cu, Ni's fitted energy, rhombohedral Sb and O₂'s fitted energy.", "Our list of phases has no other structure of this formula, so none was compared.", "r²SCAN binds monovalent Cu in oxides too weakly against divalent Cu and the metal, by about 0.1 eV for each Cu atom in our test against measurement. So it makes Cu₂O unstable against CuO and Cu, though the real one is stable.", "Its gap is called direct or indirect in the zone of the magnetic cell, which is twice as large as the crystal's primitive cell and folds its bands.", "r²SCAN+U can choose the wrong magnetic order, or give one to a crystal that really has none."], "caution": "Some of these results are doubtful; see the notes after them.", "structure": {"cell": {"a": 5.094, "c": 13.727}, "sites": [["Cu", "3a", 0, 0, 0], ["Ni", "3a", 0, 0, 0.2012], ["Ni", "3a", 0, 0, 0.705], ["Sb", "3a", 0, 0, 0.5021], ["O", "9b", 0.0092, 0.7012, 0.5994], ["O", "9b", 0.0135, 0.311, 0.101]], "relaxed_in": "r²SCAN+U (U = 2.4 eV on Ni)", "before_relaxation": {"source": "a calculated one from the Alexandria database", "space_group": "P1", "cell": {"a": 4.994, "b": 5.227, "c": 5.326, "alpha": 63.97, "beta": 89.1, "gamma": 63.67}, "sites": [["Cu", "1a", 0, 0, 0], ["Ni", "1a", 0.1906, 0.5984, 0.5954], ["Ni", "1a", 0.724, 0.562, 0.1161], ["Sb", "1a", 0.4982, 0.9999, 0.5054], ["O", "1a", 0.1069, 0.0997, 0.2809], ["O", "1a", 0.2578, 0.1331, 0.7817], ["O", "1a", 0.4323, 0.4427, 0.3255], ["O", "1a", 0.5731, 0.5509, 0.77], ["O", "1a", 0.7949, 0.8123, 0.2868], ["O", "1a", 0.897, 0.8158, 0.8016]]}}, "values": {"formation_energy_eV_per_atom": -1.226, "energy_above_hull_meV_per_atom": 52, "band_gap_eV": 0.67, "gap_is_direct": false, "least_direct_gap_eV": 0.71, "density_g_per_cm3": 6.44, "volume_Å3_per_atom": 10.28, "magnetic_order": "antiferromagnetic", "kind_of_order_is_decided_in_this_method": true, "net_moment_μB_per_formula_unit": 0.0, "formation_energy_with_spin_orbit_eV_per_atom": -1.222, "band_gap_with_spin_orbit_eV": 0.66, "dimensions_of_bonding": 3, "is_polar": true, "nearest_neighbours_Å": {"Sb–O": 1.96, "Cu–O": 1.97, "Ni–O": 2.02}, "neighbours": {"Cu": "6 O (3 at 1.97 and 3 at 2.08 Å) [CuO₆ octahedron, angles 80 to 100°]", "Ni1": "6 O (3 at 2.02 and 3 at 2.07 Å) [NiO₆ octahedron, angles 81 to 102°]", "Ni2": "6 O (3 at 2.02 and 3 at 2.12 Å) [NiO₆ octahedron, angles 78 to 103°]", "Sb": "6 O (3 at 1.96 and 3 at 2.04 Å) [SbO₆ octahedron, angles 82 to 99°]", "O1": "1 Cu at 1.97 Å, 2 Ni at 2.02 and 2.12 Å and 1 Sb at 2.04 Å", "O2": "1 Sb at 1.96 Å, 2 Ni at 2.02 and 2.07 Å and 1 Cu at 2.08 Å"}, "shortest_distances_of_other_pairs_Å": {"Cu–Ni": 2.76, "Ni–Sb": 2.78, "Ni–Ni": 3.69, "Cu–Sb": 3.71}, "lowest_mixture_of_other_formulas": [{"formula": "NiSb2O6", "space_group": "P4_2/mnm", "share_of_atoms": 0.45, "formation_energy_eV_per_atom": -1.619, "structure_is_from": "the Materials Project"}, {"formula": "Ni7O8", "space_group": "Fm-3m", "share_of_atoms": 0.321, "formation_energy_eV_per_atom": -1.166, "structure_is_from": "our own calculations"}, {"formula": "Cu3O4", "space_group": "P2_1/c", "share_of_atoms": 0.2, "formation_energy_eV_per_atom": -0.753, "structure_is_by_analogy": true}, {"formula": "CuO", "space_group": "C2/c", "share_of_atoms": 0.029, "formation_energy_eV_per_atom": -0.845, "structure_is_from": "the Materials Project"}], "energy_above_that_mixture_meV_per_atom": 52}, "notes_on_the_results": {"notes": ["The crystal's relaxation began in space group P1 with 10 atoms in the primitive cell, and ended within 0.03 Å of the higher symmetry of space group R3.", "Through its 6 O, Cu shares a face with 1 Ni, edges with 3 Ni, and corners with 3 Ni and 6 Sb. Through its 6 O, Ni1 shares a face with 1 Cu, edges with 3 Sb, and corners with 3 Cu and 6 Ni (Ni–O–Ni 129 to 130°). Through its 6 O, Ni2 shares a face with 1 Sb, edges with 3 Cu, and corners with 6 Ni (Ni–O–Ni 129 to 130°) and 3 Sb. Through its 6 O, Sb shares a face with 1 Ni, edges with 3 Ni, and corners with 6 Cu and 3 Ni.", "Occupations of the d shells' natural orbitals, out of 1 for each spin, with U = 2.4 eV on Ni: Ni1, majority 1.00 × 3, 0.98 × 2 and minority 0.99 × 3, 0.16 × 2; Ni2, majority 1.00 × 3, 0.99 × 2 and minority 0.99 × 3, 0.15 × 2.", "The crystal has moments on Cu, which has no U, and in our tests on such compounds the gap in r²SCAN+U was typically a third of HSE06's."]}, "run_times": {"relaxation_and_ground_state": ["The learned potential PET-OMat, first guess at the structure, which DFT may not use (10 atoms): 9 s on 4 vCPUs (Intel Xeon).", "r²SCAN+U single point, 7 runs (10 atoms): from 9 s (6×6×6 k-mesh, light settings) to 40 s (6×6×6 k-mesh, spin-polarised, light settings) on 4 vCPUs (AMD EPYC), summing to 3.5 min.", "r²SCAN+U single point, 23 runs (spin-polarised): from 16 s (10 atoms, 252 k-points, light settings) to 68 s (20 atoms, 256 k-points) on 16 vCPUs (AMD EPYC), summing to 12 min.", "r²SCAN+U search for the lowest filling of the orbitals (10 atoms, 3×3×3 k-mesh, spin-polarised, light settings): 44 s on 4 vCPUs (AMD EPYC).", "r²SCAN+U relaxation, 4 runs (spin-polarised): from 32 s (10 atoms, 210 k-points, 4 steps) to 1.9 min (10 atoms, 392 k-points, 13 steps) on 16 vCPUs (AMD EPYC), summing to 4.3 min.", "r²SCAN+U single point with band energies, 4 runs (20 atoms, spin-polarised): from 11 s (64 k-points, bands at 13 k-points) to 56 s (256 k-points, bands at 119 k-points) on 16 vCPUs (AMD EPYC), summing to 2.5 min.", "r²SCAN+U+SOC single point with band energies (20 atoms, 64 k-points, bands at 13 k-points): 88 s on 16 vCPUs (AMD EPYC).", "Together these used 5.7 vCPU-hours."]}}